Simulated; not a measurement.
{"formula": "WRh6Sb", "space_group": "P4/mmm", "property": "relaxed structure and formation energy", "method": {"name": "r²SCAN", "program": "dft", "known_error": "On alloys and other crystals with few anions or none in our tests, it missed measured formation enthalpies by 0.05 eV per atom and volumes by 1.5% on average. Its competing phases and elements may have used one too. Put on one zero, their energies agreed within 0.13 meV per atom in nine of ten, but about one magnetic run in fifty ended in another state."}, "notes": ["A learned potential took the relaxation's first steps, and DFT finished it. No distortion of lower symmetry was looked for, except any that an order of spins or orbitals brings, so the crystal may be unstable against one.", "The values with spin–orbit coupling rest on a further run, with no atom moved. All the others leave it out.", "The hull is built from a list of measured and predicted phases of these elements, in the same method. Most of those were relaxed by a learned potential and then loosely by DFT, which in a few left the potential's cell as it was.", "In our tests the cohesive energies of 22 transition metals missed by 0.4 eV per atom on average, and a compound carries its elements' errors in proportion.", "The states at the Fermi level are averaged over about 0.1 eV.", "A label such as Rh1 counts that element's sites, in the structure's order.", "The formation energy is relative to bcc W, fcc Rh and rhombohedral Sb.", "Our list of phases has no other structure of this formula, so none was compared."], "structure": {"cell": {"a": 3.869, "c": 7.808}, "sites": [["W", "1a", 0, 0, 0], ["Rh", "1c", 0.5, 0.5, 0], ["Rh", "1d", 0.5, 0.5, 0.5], ["Rh", "4i", 0, 0.5, 0.2359], ["Sb", "1b", 0, 0, 0.5]], "relaxed_in": "r²SCAN", "before_relaxation": {"source": "a guess, made by putting other elements into another crystal's structure, and relaxing or resizing it with learned potentials", "space_group": "P4/mmm", "cell": {"a": 3.873, "c": 7.788}, "sites": [["W", "1a", 0, 0, 0], ["Rh", "1c", 0.5, 0.5, 0], ["Rh", "1d", 0.5, 0.5, 0.5], ["Rh", "4i", 0, 0.5, 0.238], ["Sb", "1b", 0, 0, 0.5]]}}, "values": {"formation_energy_eV_per_atom": -0.302, "energy_above_hull_meV_per_atom": 0, "cohesive_energy_eV_per_atom": 5.7, "band_gap_eV": 0.0, "states_at_fermi_level_per_eV_per_atom": 0.44, "unenhanced_sommerfeld_coefficient_mJ_per_K2_per_mol_of_atoms": 1.05, "density_g_per_cm3": 13.11, "volume_Å3_per_atom": 14.61, "magnetic_order": "none", "formation_energy_with_spin_orbit_eV_per_atom": -0.294, "band_gap_with_spin_orbit_eV": 0.0, "states_at_fermi_level_with_spin_orbit_per_eV_per_atom": 0.45, "dimensions_of_bonding": 3, "is_polar": false, "nearest_neighbours_Å": {"Rh–Rh": 2.67, "W–Rh": 2.67, "Rh–Sb": 2.74}, "neighbours": {"W": "12 Rh (8 at 2.67 and 4 at 2.74 Å) [cuboctahedron]", "Rh1": "8 Rh at 2.67 Å and 4 W at 2.74 Å [cuboctahedron]", "Rh2": "4 Sb at 2.74 Å and 8 Rh at 2.83 Å [cuboctahedron]", "Rh3": "2 W at 2.67 Å, 8 Rh (2 at 2.67, 4 at 2.74 and 2 at 2.83 Å) and 2 Sb at 2.83 Å [cuboctahedron]", "Sb": "12 Rh (4 at 2.74 and 8 at 2.83 Å) [cuboctahedron]"}, "shortest_distances_of_other_pairs_Å": {"W–W": 3.87, "Sb–Sb": 3.87, "W–Sb": 3.9}, "lowest_mixture_of_other_formulas": [{"formula": "WRh5", "space_group": "Cmmm", "share_of_atoms": 0.562, "formation_energy_eV_per_atom": -0.202, "structure_is_from": "Alexandria"}, {"formula": "Rh3Sb2", "space_group": "Cmcm", "share_of_atoms": 0.312, "formation_energy_eV_per_atom": -0.449, "structure_is_from": "our own calculations"}, {"formula": "WRh3", "space_group": "P6_3/mmc", "share_of_atoms": 0.125, "formation_energy_eV_per_atom": -0.28, "structure_is_from": "the Materials Project"}], "energy_above_that_mixture_meV_per_atom": -13}, "notes_on_the_results": {"notes": ["The relaxed crystal is itself among the listed phases, one built by analogy with a form of WRh₆Sn.", "No lower state came from starting with parallel spins."]}, "run_times": {"relaxation_and_ground_state": ["The learned potential PET-MAD, first guess at the structure, which DFT may not use (8 atoms): 13 s on 4 vCPUs (AMD EPYC).", "r²SCAN single point, 5 runs (8 atoms): from 8 s (294 k-points, light settings) to 19 s (810 k-points) on 4 vCPUs (AMD EPYC), summing to 67 s.", "r²SCAN relaxation (8 atoms, 300 k-points, 5 steps): 14 s on 4 vCPUs (AMD EPYC).", "r²SCAN single point with band energies (8 atoms, 384 k-points, bands at 175 k-points): 18 s on 4 vCPUs (AMD EPYC).", "r²SCAN single point with density of states (8 atoms, 216 k-points, 1,728-point k-mesh for the density of states): 19 s on 4 vCPUs (AMD EPYC).", "r²SCAN+SOC single point with density of states (8 atoms, 216 k-points, 1,728-point k-mesh for the density of states): 21 s on 16 vCPUs (AMD EPYC).", "Together these used 14 vCPU-minutes."]}}